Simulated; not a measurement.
{"formula": "Na2Sn(OH)6", "space_group": "R-3", "property": "infrared spectrum", "method": {"name": "r²SCAN+rVV10, from the harmonic vibrations at Γ and the Born charges, with the response to a field in r²SCAN", "program": "dft", "known_error": "In our tests of r²SCAN on 200 measured infrared and Raman lines of 41 crystals, half of the frequencies were within 1.6% and nine in ten within 7%, soft ones worst, but no intensity was compared with a measurement."}, "notes": ["By symmetry, the optical modes are 7Ag + 7Eg, seen in Raman spectra alone; and 7Au + 7Eu, seen in infrared spectra alone.", "Only a few kinds of bond are examined in naming a mode's motion, so it may also stretch others.", "The lines are at their harmonic, transverse frequencies, and a negative one is imaginary. Stability away from Γ wasn't calculated. Intensities are areas, averaged over directions and for a mole of the formula as it's written. A relative one has the largest as 100, and is null where symmetry forbids the line. Brackets give the direction of the field that is absorbed. Only the main shares of the kinetic energy are given.", "Harmonic stretches of bonds to H lie several per cent above the real ones.", "The values leave out spin–orbit coupling.", "The remaining notes are on the crystal's structure and ground state.", "A real form can lie above another if it is made at high pressure or temperature. DFT can also misrank two forms, as r²SCAN puts rutile above anatase, and hcp Co above bcc.", "The gap in r²SCAN+rVV10 is typically 20 to 30% too narrow, by our tests."], "caution": "The crystal's structure or ground state is in some doubt; see the notes after the results.", "structure": {"cell": {"a": 5.875, "c": 13.922}, "sites": [["Na", "6c", 0, 0, 0.333], ["Sn", "3a", 0, 0, 0], ["O", "18f", 0.0373, 0.3724, 0.7479], ["H", "18f", 0.0937, 0.7057, 0.519]], "relaxed_in": "r²SCAN+rVV10", "starting_structure": "a calculated one from the Materials Project"}, "values": {"infrared_active_lines": 14, "strongest_line_cm-1": null, "as_calculated_for_the_unstable_structure": {"strongest_line_cm-1": 65, "its_intensity_km_per_mol": 1742, "total_intensity_km_per_mol": 5796, "highest_polar_longitudinal_frequency_cm-1": 3773, "lines": [{"frequency_cm-1": -62, "symmetry": "Au (∥ c)", "relative_intensity": 2, "raman_active": false, "kinetic_energy": "H 46%, O 29%, Na 18%", "motion": "turns OH groups"}, {"frequency_cm-1": 65, "symmetry": "Eu (⊥ c)", "relative_intensity": 100, "raman_active": false, "kinetic_energy": "H 65%, O 30%", "motion": "turns OH groups"}, {"frequency_cm-1": 123, "symmetry": "Ag", "relative_intensity": null, "raman_active": true, "kinetic_energy": "Na 62%, O 32%"}, {"frequency_cm-1": 168, "symmetry": "Au (∥ c)", "relative_intensity": 1, "raman_active": false, "kinetic_energy": "O 36%, Na 35%, Sn 24%"}, {"frequency_cm-1": 201, "symmetry": "Eg", "relative_intensity": null, "raman_active": true, "kinetic_energy": "O 78%, Na 18%", "motion": "shifts OH groups"}, {"frequency_cm-1": 218, "symmetry": "Eu (⊥ c)", "relative_intensity": 5, "raman_active": false, "kinetic_energy": "Na 55%, Sn 22%, O 21%"}, {"frequency_cm-1": 225, "symmetry": "Ag", "relative_intensity": null, "raman_active": true, "kinetic_energy": "O 62%, Na 36%", "motion": "shifts OH groups"}, {"frequency_cm-1": 238, "symmetry": "Eg", "relative_intensity": null, "raman_active": true, "kinetic_energy": "Na 71%, O 28%"}, {"frequency_cm-1": 281, "symmetry": "Eu (⊥ c)", "relative_intensity": 21, "raman_active": false, "kinetic_energy": "O 63%, Na 19%", "motion": "shifts OH groups"}, {"frequency_cm-1": 296, "symmetry": "Eu (⊥ c)", "relative_intensity": 50, "raman_active": false, "kinetic_energy": "O 61%, H 29%", "motion": "shifts OH groups"}, {"frequency_cm-1": 301, "symmetry": "Au (∥ c)", "relative_intensity": 0, "raman_active": false, "kinetic_energy": "H 50%, O 41%", "motion": "shifts OH groups"}, {"frequency_cm-1": 319, "symmetry": "Eg", "relative_intensity": null, "raman_active": true, "kinetic_energy": "O 82%", "motion": "shifts OH groups"}, {"frequency_cm-1": 320, "symmetry": "Au (∥ c)", "relative_intensity": 18, "raman_active": false, "kinetic_energy": "O 64%, Na 20%", "motion": "shifts OH groups"}, {"frequency_cm-1": 349, "symmetry": "Ag", "relative_intensity": null, "raman_active": true, "kinetic_energy": "O 87%", "motion": "shifts OH groups"}, {"frequency_cm-1": 419, "symmetry": "Eg", "relative_intensity": null, "raman_active": true, "kinetic_energy": "O 95%", "motion": "shifts OH groups"}, {"frequency_cm-1": 495, "symmetry": "Au (∥ c)", "relative_intensity": 17, "raman_active": false, "kinetic_energy": "O 83%", "motion": "shifts OH groups"}, {"frequency_cm-1": 496, "symmetry": "Eu (⊥ c)", "relative_intensity": 24, "raman_active": false, "kinetic_energy": "O 78%, Sn 16%", "motion": "shifts OH groups"}, {"frequency_cm-1": 524, "symmetry": "Ag", "relative_intensity": null, "raman_active": true, "kinetic_energy": "O 76%, H 23%", "motion": "shifts OH groups"}, {"frequency_cm-1": 542, "symmetry": "Ag", "relative_intensity": null, "raman_active": true, "kinetic_energy": "H 67%, O 32%", "motion": "turns OH groups"}, {"frequency_cm-1": 652, "symmetry": "Eg", "relative_intensity": null, "raman_active": true, "kinetic_energy": "H 93%", "motion": "turns OH groups"}, {"frequency_cm-1": 927, "symmetry": "Eu (⊥ c)", "relative_intensity": 24, "raman_active": false, "kinetic_energy": "H 95%", "motion": "turns OH groups"}, {"frequency_cm-1": 935, "symmetry": "Eg", "relative_intensity": null, "raman_active": true, "kinetic_energy": "H 95%", "motion": "turns OH groups"}, {"frequency_cm-1": 980, "symmetry": "Ag", "relative_intensity": null, "raman_active": true, "kinetic_energy": "H 95%", "motion": "turns OH groups"}, {"frequency_cm-1": 1054, "symmetry": "Au (∥ c)", "relative_intensity": 2, "raman_active": false, "kinetic_energy": "H 93%", "motion": "turns OH groups"}, {"frequency_cm-1": 3721, "symmetry": "Ag", "relative_intensity": null, "raman_active": true, "kinetic_energy": "H 94%", "motion": "stretches O–H"}, {"frequency_cm-1": 3727, "symmetry": "Eu (⊥ c)", "relative_intensity": 5, "raman_active": false, "kinetic_energy": "H 94%", "motion": "stretches O–H"}, {"frequency_cm-1": 3729, "symmetry": "Eg", "relative_intensity": null, "raman_active": true, "kinetic_energy": "H 94%", "motion": "stretches O–H"}, {"frequency_cm-1": 3751, "symmetry": "Au (∥ c)", "relative_intensity": 64, "raman_active": false, "kinetic_energy": "H 94%", "motion": "stretches O–H"}]}}, "ground_state": {"method": "r²SCAN+rVV10", "program": "dft", "energy_above_hull_meV_per_atom": 8, "magnetic_order": "none"}, "notes_on_the_results": {"notes": ["No line or strength counts as a value, since the structure is unstable.", "The Born charges, as means over directions and each element's atoms, are 1.06 for Na, 3.67 for Sn, −1.37 for O and 0.40 for H. A line's dipole needn't follow from the mean Born charges, since their principal values run from −1.80 to −1.12 for O.", "An imaginary frequency means that in r²SCAN+rVV10 the crystal would distort along that vibration. Moving the atoms along the vibration at 62i cm⁻¹ would lower the space group to R3.", "The remaining notes are on the crystal's structure and ground state.", "The crystal's relaxation moved far from the starting structure.", "The crystal lies 8 meV per atom above another structure of this formula, one from OQMD in space group P-3."]}, "run_times": {"this_property": ["r²SCAN+rVV10 finite-difference Γ-point phonons with their ground state (15 atoms, 4×4×4 k-mesh): 46 s on 16 vCPUs (Intel Xeon).", "r²SCAN DFPT permittivity and Born charges with their ground state (15 atoms, 4×4×4 k-mesh, further k-points of its own for the field's response): 9 s on 16 vCPUs (Intel Xeon).", "Together these used 15 vCPU-minutes."]}}